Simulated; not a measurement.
{"formula": "LaEuI4", "space_group": "C2/c", "property": "lattice thermal conductivity", "of": {"temperature_K": 300}, "method": {"name": "the phonons' Boltzmann equation with three-phonon, four-phonon and isotope scattering but none by spins, and wave-like tunnelling between branches, on forces from r²SCAN+rVV10", "program": "The DFT code, phono3py 4.13 and FourPhonon 1.3, with our own scripts for the force constants", "known_error": "In our test of r²SCAN near 300 K on 44 crystals that are bonded in three dimensions, it lay typically 13% above single crystals' measured values and 50% above polycrystals', and one in ten was off by a factor of 2. None of those was a metal or a magnet, or held hydrogen."}, "notes": ["The conductivity is a mean over directions, for the perfect lattice as it is at 0 K, whether or not that survives to this temperature.", "The strongest bonds set the cubic forces' share, which says little of a loosely held atom.", "The carriers' medians are weighted by the heat that each mode carries, and that of the free path needn't be the product of the other two. These medians follow whichever modes still carry the heat, so more scattering can raise them.", "Branches are counted from the lowest at each wavevector.", "The phonons' mesh has 770 wavevectors, and a listed mode's share of the heat is that of all its equivalent wavevectors together. The modes nearest Γ also stand for the longer waves that the mesh misses, so their shares, and those of the lowest frequencies, depend on the mesh.", "Tunnelling between branches is in the conductivity, and is left out of the shares of the heat and of the medians.", "An element's sites are numbered in the order in which the structure lists them.", "The heat capacity and the diffusivity too are the vibrations' alone.", "Wavevectors q are in the reciprocal axes of the conventional cell. After ≡ comes the shortest equivalent one.", "The values leave out spin–orbit coupling.", "The remaining notes are on the crystal's structure and ground state.", "r²SCAN can make the volume of a compound of divalent Eu 5% too small.", "r²SCAN puts europium's filled 4f states too high, so the real gap may be much wider than r²SCAN's. The ground state leaves out spin–orbit coupling, which may narrow or close its gap.", "r²SCAN+rVV10 can choose the wrong magnetic order, or give one to a crystal that really has none."], "caution": "Some of these results are doubtful; see the notes after them.", "values": {"conductivity_W_per_m_K": 0.73, "conductivity_by_axis_W_per_m_K": {"a": 0.88, "b": 0.52, "c": 0.81}, "principal_conductivities_W_per_m_K": [0.52, 0.79, 0.88], "isotopically_pure_conductivity_W_per_m_K": 0.73, "conductivity_in_100_nm_grains_W_per_m_K": 0.61, "conductivity_by_axis_within_one_100_nm_grain_W_per_m_K": {"a": 0.74, "b": 0.44, "c": 0.67}, "frequency_below_which_heat_is_carried_in_100_nm_grains_cm-1": {"50%": 31, "90%": 87}, "percent_of_heat_by_the_lowest_three_branches_in_100_nm_grains": 64, "lattice_thermal_diffusivity_mm2_per_s": 0.68, "isochoric_heat_capacity_MJ_per_m3_K": 1.07, "heat_carriers": {"median_free_path_nm": 12, "median_speed_km_per_s": 1.5, "median_lifetime_ps": 7.4, "percent_of_heat_capacity_that_carries_half_the_heat": 1.3}, "frequency_below_which_heat_is_carried_cm-1": {"50%": 27, "90%": 81}, "percent_of_heat_by_frequency_cm-1": {"0 to 20": 36, "20 to 40": 34, "40 to 60": 11, "60 to 80": 8, "80 to 100": 5, "100 to 120": 3, "over 120": 3}, "percent_of_heat_by_branch": {"1": 23, "2": 24, "3": 24, "4": 3, "5": 2, "6": 2, "7 to 36": 24}, "modes_that_carry_the_most_heat": [{"branch": 3, "at": "q = (1/7, 0, −1/11)", "equivalent_wavevectors": 2, "frequency_cm-1": 15, "speed_km_per_s": 3.0, "lifetime_ps": 36, "percent_of_heat": 2.3}, {"branch": 2, "at": "q = (0, 0, 1/11)", "equivalent_wavevectors": 2, "frequency_cm-1": 8, "speed_km_per_s": 1.6, "lifetime_ps": 120, "percent_of_heat": 2.0}, {"branch": 3, "at": "q = (0, 0, 1/11)", "equivalent_wavevectors": 2, "frequency_cm-1": 15, "speed_km_per_s": 3.0, "lifetime_ps": 28, "percent_of_heat": 1.8}, {"branch": 3, "at": "q = (1/7, 0, 0)", "equivalent_wavevectors": 2, "frequency_cm-1": 17, "speed_km_per_s": 2.9, "lifetime_ps": 28, "percent_of_heat": 1.7}, {"branch": 2, "at": "q = (1/7, 0, −1/11)", "equivalent_wavevectors": 2, "frequency_cm-1": 9, "speed_km_per_s": 1.9, "lifetime_ps": 62, "percent_of_heat": 1.6}, {"branch": 3, "at": "q = (1/7, 1/5, 0)", "equivalent_wavevectors": 4, "frequency_cm-1": 19, "speed_km_per_s": 2.5, "lifetime_ps": 20, "percent_of_heat": 1.6}, {"branch": 3, "at": "q = (1/7, 1/5, −1/11)", "equivalent_wavevectors": 4, "frequency_cm-1": 18, "speed_km_per_s": 2.6, "lifetime_ps": 19, "percent_of_heat": 1.5}, {"branch": 3, "at": "q = (0, 1/5, 0)", "equivalent_wavevectors": 2, "frequency_cm-1": 13, "speed_km_per_s": 2.9, "lifetime_ps": 26, "percent_of_heat": 1.5}], "heat_capacity_weighted_anharmonic_linewidth_percent_of_frequency": 2.9, "cubic_forces_at_classical_thermal_displacements_percent_of_harmonic": 21, "four_phonon_percent_of_heat_carrying_phonons_scattering": 7, "tunnelling_percent_of_conductivity": 16}, "structure": {"cell": {"a": 10.196, "b": 14.754, "c": 7.452, "beta": 125.15}, "sites": [["La", "4e", 0, 0.0003, 0.25], ["Eu", "4e", 0, 0.6348, 0.25], ["I", "8f", 0.1248, 0.1803, 0.0926], ["I", "8f", 0.1912, 0.4377, 0.2597]], "relaxed_in": "r²SCAN+rVV10", "starting_structure": "a measured one from the Crystallography Open Database"}, "ground_state": {"method": "r²SCAN+rVV10", "program": "dft", "energy_above_hull_meV_per_atom": 0, "magnetic_order": "antiferromagnetic"}, "notes_on_the_results": {"notes": ["The force constants were fitted to the forces in 58 randomly displaced supercells, without the long-range forces of Born charges, which couldn't be calculated.", "The direction of the lowest principal value lies along b.", "The forces are those of the antiferromagnetic state that was calculated, at 0 K. Its spins then have less symmetry than the crystal, so the fit averages the force constants over their domains, and misses the harmonic forces by 1.3%. Heat that the spins carry is left out, and so is their scattering of phonons. That scattering would lower the lattice's part, above all where the spins are disordered. In our test at 300 K, MnF₂, MnO and MnTe, and NiO and Fe₂O₃ with a U, came out at 0.7 to 1.4 times their measured conductivities, but Cr₂O₃ at 3.4 times.", "The conductivity would be 7% higher without four-phonon scattering, and unchanged in the relaxation-time approximation.", "Our own correction for the longest sound waves, which phono3py's mesh samples poorly, gives 9% of the conductivity.", "The grains' walls are taken to scatter every phonon. The conductivity in grains includes 0.12 W/(m K) of tunnelling, which was calculated again with the walls' scattering added to the modes' widths. The values by axis within one grain include tunnelling.", "Tunnelling isn't calculated again for the mean values without four-phonon scattering and with one isotope of each element, but is held at 0.12 W/(m K).", "By the fitted force constants, the lowest optical mode at Γ is 43 cm⁻¹, with 67% of its kinetic energy on I (53% on I1 and 14% on I2) and 32% on Eu; and the lowest mode of the waves that double the cell, at the zone-boundary point q = (1, 0, 0) ≡ (0, 1, 0), is 18 cm⁻¹, moving the atoms mostly along a, with 64% of its kinetic energy on I (42% on I2 and 21% on I1), 21% on La and 15% on Eu. Under 40 cm⁻¹ the fit can be off by tens of cm⁻¹, and can hide a weak instability. A mode can be low because its atoms are heavy, so these shares needn't show which atom is held most loosely.", "The fitted force constants give no imaginary phonon.", "Its harmonic spectrum, by frozen waves, isn't settled, since in the runs for the forces the crystal didn't keep the energy or the gap with which it relaxed. So its stability isn't known, and the same may have spoilt the numbers here."]}, "run_times": {"this_property": ["Drawing of randomly displaced supercells: 2 s on 4 vCPUs (AMD EPYC).", "r²SCAN+rVV10 single point, 62 runs (spin-polarised): from 66 s (72 atoms, 2 k-points) to 24 min (120 atoms, 3 k-points) on 16 vCPUs (AMD EPYC), summing to 5.8 h.", "PBEsol+U single point, 2 runs (24 atoms, spin-polarised): 20 s (12 k-points) and 56 s (64 k-points) on 16 vCPUs (AMD EPYC).", "PBEsol+U single point, 2 runs (24 atoms, 8 k-points, spin-polarised, light settings): 45 to 75 s each on 4 vCPUs (AMD EPYC).", "PBEsol+U relaxation, 3 runs (24 atoms, spin-polarised): from 76 s (24 k-points, 6 steps) to 2.8 min (120 k-points, 3 steps) on 16 vCPUs (AMD EPYC), summing to 6.2 min.", "PBEsol+U search for the lowest filling of the orbitals (24 atoms, 4 k-points, spin-polarised, light settings): 39 s on 4 vCPUs (AMD EPYC).", "PBEsol+U single point with band energies, 3 runs (24 atoms, 120 k-points, spin-polarised): from 2.0 min (bands at 29 k-points) to 4.9 min (bands at 169 k-points) on 16 vCPUs (AMD EPYC), summing to 9.3 min.", "phono3py and FourPhonon, phonon Boltzmann transport with three-phonon scattering and randomly sampled four-phonon processes, after a fit of force constants to given forces (12 atoms, 770 three-phonon q-points): 6.0 min on 16 vCPUs (Intel Xeon).", "Together these used 99 vCPU-hours."]}}